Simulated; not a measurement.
{"formula": "Sn2O(CN2)", "space_group": "Pccn", "property": "point defect", "of": {"defect": "Sb on Sn's site"}, "method": {"name": "r²SCAN supercell at one k-point, searched from several starting structures in PBEsol, relaxed in VASP, given its energies by single points in our DFT code, corrected for its size, and set against HSE06's band edges", "program": "VASP 6.6.1 for the supercells' structures, with our DFT code for their energies, our DFT code for the band edges and the permittivity, and pydefect 0.10.1 for the correction", "known_error": "Twenty donors' levels were 0.15 eV from measured ones on average, but the seven deeper than 0.1 eV were 0.4 off and the worst 1.4; formation energies were 0.5 eV off for Schottky and Frenkel pairs, nearly all in halides, and a like calculation of neutral oxygen vacancies was 0.8 eV off. All those tests but the oxygen vacancies' had VASP's energies for the supercells, and not our DFT code's. The cells weren't relaxed again in our DFT code, which would usually change the energies only slightly. A capture's relaxation and emission peak are more sensitive to that."}, "notes": ["Charges from +1 to −3 were calculated, in a supercell of 96 atoms whose images lie 11.1 Å apart. There, at one mean-value k-point, away from Γ, VASP relaxed 17 defect structures with PBEsol, and then, with r²SCAN, the best at each charge that the defect held. A relaxation stops, often at its first step in the second functional, once it is predicted to gain under 4 meV more in the first or 8 meV in the second, and that gain is counted. One that runs out of steps may have up to 50 meV left. The size correction (after Kumagai and Oba) uses a static permittivity of 12 to 69 by axis.", "No charge more positive than +1 was calculated, so this Sb was never pentavalent, and a level may be missing low in the gap. Only the nearest neighbours are listed, so longer bonds may be left out.", "The remaining notes are on the crystal's structure and ground state.", "The gap in r²SCAN is typically 20 to 30% too narrow, by our tests."], "caution": "Some of these results are doubtful; see the notes after them.", "values": {"host_band_gap_eV": 2.0, "stable_charges": [1, -3], "further_charges_may_be_stable": true, "transition_levels": [{"charges": "+1/-3", "above_valence_band_eV": 1.43, "below_conduction_band_eV": 0.56}], "formation_energy_with_fermi_level_at_valence_band_top_eV": {"+1": 0.02, "-1": 2.9, "-2": 4.36, "-3": 5.75}, "formation_energy_with_fermi_level_in_mid_gap_eV": 1.01, "growth_for_these_energies": {"chemical_potentials_from_elements_at_0_K_eV": {"Sb": -0.04, "Sn": 0.0}, "in_equilibrium_with": ["the phases into which the crystal would decompose, in its place", "elemental Sn", "solid SnSb (structure by analogy)"]}, "capture_of_a_carrier": {"charge_before": -3, "captures": "hole", "zero_phonon_line_eV": 1.39, "relaxation_energy_eV": 0.5, "mean_phonon_energy_meV": 49, "huang_rhys_factor": null, "classical_barrier_to_nonradiative_capture_eV": 0.4, "emission_peak_if_radiative_eV": 0.89, "emission_width_at_300_K_eV": 0.43}}, "structure": {"cell": {"a": 5.46, "b": 13.506, "c": 5.561}, "sites": [["Sn", "8e", 0.0476, 0.1505, 0.4651], ["C", "4a", 0, 0, 0], ["O", "4c", 0.25, 0.25, 0.2504], ["N", "8e", 0.1231, 0.0665, 0.0874]], "relaxed_in": "r²SCAN", "starting_structure": "a calculated one from the Materials Cloud three-dimensional crystals database, as copied in the data set Massive Atomic Diversity"}, "ground_state": {"method": "r²SCAN", "program": "our DFT code", "energy_above_hull_meV_per_atom": 78, "magnetic_order": "none"}, "notes_on_the_results": {"notes": ["Aligned by the mean electrostatic potential, HSE06's valence-band top lies 0.24 eV below r²SCAN's, and its conduction-band bottom 0.19 eV above r²SCAN's, whose gap is 1.56 eV with the supercell's settings. These values leave out spin–orbit coupling, which hardly changes the ground state's gap. Unless it is said below, a deep level stays put while those edges move, so its depth changes by that edge's shift.", "The formation energies and levels are from single points in our DFT code with r²SCAN, at the same k-point, on the structures that VASP relaxed: the perfect cell's and the defect's at charges of +1, 0, −1, −2 and −3, and also as the trapped electron distorts it. The elements' energies are our DFT code's too, as the chemical potentials are. The structures, the spins, the orbitals that decide which states count and the relaxation that follows a capture are VASP's. So are r²SCAN's own gap and band edges above.", "The level (+1/−3) takes more than one electron at once, but there the charge 0 lies 0.10 eV higher with its electron self-trapped (and its self-interaction taken out), −1 lies 0.02 eV higher and −2 lies 0.05 eV higher, so near that a negative U isn't shown.", "At a charge of +1, it has 2 O at 1.98 to 2.18 Å and 2 N at 2.09 to 2.30 Å, where Sn had 2 O at 2.11 to 2.35 Å and 2 N at 2.23 to 2.42 Å. At a charge of −3, it has 1 O at 2.18 Å, where Sn had 2 O at 2.11 to 2.35 Å and 2 N at 2.23 to 2.42 Å (of which 1 O is now 3.18 Å away and 2 N are now 3.19 to 3.51 Å away), and lies 1.0 Å off the site.", "At a charge of −1 it or the atoms near it can rearrange, but the best such structure that was found misses being stable by 0.02 eV where it comes nearest: it has 2 O at 2.06 to 2.11 Å, where Sn had 2 O at 2.11 to 2.35 Å and 2 N at 2.23 to 2.42 Å (of which 2 N are now 2.89 to 3.07 Å away), and lies 0.6 Å off the site.", "By these energies the crystal can't form from N₂ and O₂ at 1000 K and 1 bar (−1.03 eV for N and −1.10 eV for O), so, of the growths that its competing phases allow, the one that needs the least of those gases is taken, whether or not it is the best. These energies put the crystal 73 meV per atom above its competing phases of other formulas, so it is taken as level with them, which narrows the chemical potentials' range or fixes them.", "At a charge of −3 the defect can capture a hole from the valence-band top, which frees 1.39 eV. The atoms then move, by 4.6 amu^½ Å in mass-weighted distance, and give 0.50 eV to phonons, so the emission peaks at 0.89 eV. Of that relaxation, 0.19 eV is the correction for the cell's size, mostly for the ions' polarisation beyond it. The motion and its forces are only those within the cell. By the forces that set off that motion, the phonons' mean energy is 49 meV, and so the Huang–Rhys factor is 10. That makes the band 0.37 eV wide at half its height in the cold, and 0.43 eV at 300 K. The two states' parabolas cross 0.40 eV up, which is the classical barrier to capture without light. Any error in HSE06's gap passes into these energies. This capture is at the level (−2/−3), 1.39 eV above the valence-band top and 0.61 eV below the conduction-band bottom. That isn't among the levels above, since the state at a charge of −2 misses being stable by 0.05 eV where it comes nearest. In that state, with one unpaired electron and 55% of the atoms' spin on one Sb, it has 1 O at 2.12 Å, where Sn had 2 O at 2.11 to 2.35 Å and 2 N at 2.23 to 2.42 Å (of which 1 O is now 2.95 Å away and 2 N are now 2.96 to 3.42 Å away), and lies 0.9 Å off the site. Stiff modes rule the phonons' mean energy, and far softer ones the atoms' motion, so that Huang–Rhys factor can't be trusted. In our tests in GaN, this method's emission peaks were 0.15 to 0.9 eV too low.", "With the Fermi level at the valence-band top, the formation energy is 1.55 eV at a charge of 0. By these runs that charge is never stable.", "With the Fermi level less than 0.08 eV below the conduction-band bottom its energy is below zero, so it would form until it had pushed the Fermi level back. No growth is in equilibrium with so unstable a crystal. Its own atoms' chemical potentials are on average 0.07 eV higher than those that are used, and one element's may be many times that, which would shift the formation energies, but not the levels."]}, "run_times": {"this_property": ["Our DFT code, r²SCAN single point (24 atoms, 24 k-points): 17 s on 4 vCPUs (AMD EPYC).", "Our DFT code, HSE06 single point with band energies (24 atoms, 24 k-points, bands at 3 k-points): 3.6 min on 16 vCPUs (AMD EPYC).", "Our DFT code, r²SCAN single point with band energies (24 atoms, 64 k-points, bands at 4 k-points): 27 s on 4 vCPUs (AMD EPYC).", "Our DFT code, r²SCAN DFPT Γ-point phonons, permittivity and Born charges with their ground state (24 atoms, 40 k-points, further k-points of its own for the field's response): 1.8 min on 16 vCPUs (AMD EPYC).", "Our DFT code, r²SCAN DFPT Γ-point phonons with their ground state (24 atoms, 168 k-points): 3.5 min on 16 vCPUs (AMD EPYC).", "pydefect, finite-size charge corrections, 28 runs: 2 to 7 s each on 4 vCPUs, summing to 86 s.", "Our DFT code, r²SCAN single point, 7 runs (96 atoms, 1 k-point): from 55 s (charged cell) to 3.0 min (spin-polarised) on 4 vCPUs (Intel Xeon), summing to 11 min.", "Our DFT code, r²SCAN single point with band energies (24 atoms, 64 k-points, bands at 14 k-points): 40 s on 4 vCPUs (Intel Xeon).", "Its runs, timed or not, include those on the perfect crystal, and any on an element, but not those behind its hull of competing phases."]}}